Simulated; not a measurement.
{"formula": "Tl2TcCl4F2", "space_group": "C2/m", "property": "a calculation that gave no result", "of": {"calculation": "magnetocrystalline anisotropy", "settings": {"functional": "r2SCAN", "self-consistent": false}}, "method": {"name": "magnetocrystalline anisotropy, for the crystal as relaxed in r²SCAN+rVV10", "program": "dft"}, "notes": ["The remaining notes are on the crystal's structure and ground state.", "Without a U, the gap in r²SCAN+rVV10 of a compound with moments on an open d shell can be several times too narrow.", "r²SCAN+rVV10 can choose the wrong magnetic order, or give one to a crystal that really has none."], "structure": {"cell": {"a": 10.965, "b": 6.82, "c": 5.514, "beta": 100.73}, "sites": [["Tl", "4i", 0.3287, 0, 0.6854], ["Tc", "2a", 0, 0, 0], ["Cl", "8j", 0.0976, 0.2462, 0.8036], ["F", "4i", 0.1412, 0, 0.2701]], "relaxed_in": "r²SCAN+rVV10", "starting_structure": "a calculated one from the Alexandria database"}, "ground_state": {"method": "r²SCAN+rVV10", "program": "dft", "energy_above_hull_meV_per_atom": 30, "magnetic_order": "antiferromagnetic"}, "notes_on_the_results": {"notes": ["The anisotropy is not settled, since second variation couldn't be solved, and self-consistent runs alone aren't made for an order of so low a symmetry. The finest k-mesh has 30 points, with a smearing of 0.05 eV."]}, "run_times": {"this_calculation": ["r²SCAN single point with force-theorem magnetic anisotropy, stopped by an error (18 atoms, 30 k-points, spin-polarised): 61 s on 16 vCPUs (Intel Xeon).", "r²SCAN single point (18 atoms, 30 k-points, spin-polarised): 88 s on 4 vCPUs (Intel Xeon).", "pymatgen, Ewald sums of magnetic dipoles: 1 s on 4 vCPUs (Intel Xeon).", "Together these used 22 vCPU-minutes."]}}